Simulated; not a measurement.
{"formula": "MgCd2O3", "space_group": "Cmc2_1", "property": "vacancy", "of": {"defect": "O vacancy", "site": ["O", "8b", 0.1534, 0.3209, 0.9004], "charge": 0}, "method": {"name": "r²SCAN supercell, relaxed in a fixed cell", "program": "dft", "known_error": "In 25 pure metals the vacancy's energy was 0.3 eV from the measured one on average and up to 1.1 eV off, and O's in twelve oxides 0.8 eV and up to 1.9; no alloy or metallic compound was checked, and of magnetic compounds only two oxides, whose O vacancies were 0.3 and 0.9 eV too high."}, "notes": ["It is in a supercell of 72 atoms that repeats every 10.6 Å.", "In the compound the chemical potential of O is at most its element's, and wherever it is lower, the vacancy costs less by as much.", "Only the neutral defect was calculated, though in a crystal with a gap a charged one may cost less.", "An element's sites are numbered in the order in which the structure lists them.", "The remaining notes are on the crystal's structure and ground state.", "The gap of an oxide of Zn, Cd, In or tetravalent Sn in r²SCAN is often half the real one."], "structure": {"cell": {"a": 10.557, "b": 6.084, "c": 5.445}, "sites": [["Mg", "4a", 0, 0.1609, 0], ["Cd", "8b", 0.1628, 0.3277, 0.4904], ["O", "4a", 0, 0.1365, 0.3602], ["O", "8b", 0.1534, 0.3209, 0.9004]], "relaxed_in": "r²SCAN", "starting_structure": "a calculated one from the Alexandria database"}, "values": {"formation_energy_with_its_atom_put_in_its_element_eV": 3.29, "the_same_with_no_atom_moved_eV": 3.73, "element_as": "O₂ molecules", "change_of_net_moment_muB": 0.0}, "ground_state": {"method": "r²SCAN", "program": "dft", "energy_above_hull_meV_per_atom": 85, "magnetic_order": "none"}, "notes_on_the_results": {"notes": ["Of the sites that DFT relaxed, the cheapest is O2.", "Relaxing moves the nearest atoms: 1 Mg by 0.21 Å outwards; 3 Cd by 0.28 Å inwards. The distances that shorten by 0.4 Å or more, to under 3.6 Å, are 2 Cd–Cd from 3.43 to 2.96 Å and 1 Cd–Cd from 3.56 to 3.06 Å.", "The crystal's gap in r²SCAN is 1.30 eV, and the vacancy leaves 2.0 electrons in it, about 0.6 eV above the valence band.", "A learned potential (PET-OMat) gave DFT its first guesses, and found no other low minimum by pushing the atoms around this vacancy. Also relaxed: O1, 0.70 eV higher (its largest move is Cd's 0.30 Å, its shortest new contact is Cd–Cd at 2.91 Å and its highest filled level lies about 0.8 eV above the valence band)."]}, "run_times": {"this_property": ["The learned potential PET-OMat, relaxations of a supercell with a vacancy (71 atoms, 2 defect positions): 46 s on 16 vCPUs (AMD EPYC).", "r²SCAN relaxation in a fixed cell, 3 runs (9 k-points): from 34 s (71 atoms, 5 steps) to 49 s (72 atoms, 5 steps) on 16 vCPUs (AMD EPYC), summing to 2.0 min.", "r²SCAN single point, 7 runs (71 atoms): from 20 s (9 k-points) to 80 s (9 k-points, spin-polarised) on 16 vCPUs, summing to 4.9 min.", "r²SCAN single point, 2 runs (12 atoms): 9 s (54 k-points) and 12 s (96 k-points) on 4 vCPUs (AMD EPYC).", "Together these used 2.1 vCPU-hours.", "Its runs, timed or not, include those on the perfect crystal, but not any shared ones behind its element's energy."]}}